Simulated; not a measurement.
{"fragment": "CH2CHCHCH2", "formula": "C4H6", "face": "Ni₂Al₃(10-11)", "about": "Part of a network of reactions for the thermal atomic layer deposition of Ni2Al3 on itself. The slab was cut from the crystal at rev-vdW-DF2's lattice (a = 4.023, c = 4.895 Å), and is 8.5 Å thick, with its lowest 56% of atoms held and Al outermost. In rev-vdW-DF2 it had the lowest surface energy of 27 endings of 9 low-index faces that aren't polar, each in its smallest cell, at chemical potentials midway between those of the film's equilibria with its two neighbouring solids. In rev-vdW-DF2's tests of this slab with Cl, CO and an adatom, a finer k-mesh than the energies' moved an energy of adsorption by up to 0.01 eV (0.9%), a wider cell (where the site was the same) by 0.01 eV (0.9%), and more held layers by 0.04 eV (2.9%), where the percentages are of those energies' mean size.", "method": "Plane-wave PAW DFT. rev-vdW-DF2 made the structures and vibrations, from starts that learned potentials proposed, and r²SCAN+rVV10, optB88-vdW and RPBE are single points on those structures. optB88-vdW is close kin to rev-vdW-DF2, so their agreement shows little, and RPBE has no dispersion, so it binds large fragments too weakly. A star marks what is adsorbed. Each fragment is alone in its cell on a clean face, where a film that grows is crowded and rough. Energies are electronic, with no zero-point energy unless they say so. The slab is Al60Ni30, with its lowest 50 atoms held, in a cell of 1.21 nm² by 25 Å, with a dipole correction. Its k-mesh is 2×2 shifted for structures and 3×3 for energies, which are extrapolated from a Gaussian smearing of 0.2 eV. Each energy had a search for lower electronic states. rev-vdW-DF2's also tested for a magnet, and the other methods have spin only where it found one. Free molecules and solids were relaxed in rev-vdW-DF2 too, in cells and meshes of their own, and each method has one cutoff for them and the slab. Atoms count as bonded within 1.22 times the sum of their covalent radii plus 0.1 Å, and hollows of different stacking aren't told apart. Wavenumbers are with the slab held still, so by the reduced mass the stretch of a bond to one of its atoms is too low, by up to about half where that atom is much the lighter.", "search": "The learned potential PET-MAD relaxed 112 starts, which were made by docking it at random sites. It then tried 64 changes to the lowest. Another learned potential relaxed 144 more starts. DFT relaxed 4 of the proposed structures.", "known_errors": ["Against 9 binding energies of H, O and small molecules on Ru, Rh and Ir, derived from measurements, the mean absolute error was 0.33 eV (29% of the mean size) in rev-vdW-DF2, 0.49 (43%) in r²SCAN+rVV10, 0.33 (29%) in optB88-vdW and 0.29 (25%) in RPBE. In rev-vdW-DF2, all of them were too strong. RPBE's error is mostly that of NH₃ and two alkanes, which it binds too weakly or not at all. In rev-vdW-DF2, 7 differences between them of over 0.2 eV (0.61 on average) were 25% off, and 100% had the right sign. So rev-vdW-DF2 missed our pass mark (0.2 eV and 25%, with differences under 50% off and 85% right in sign). Trends between faces are barely tested. No measured case had a halogen, a precursor or a large ligand, or was on Mo or a compound.", "A random 75 early fragments were searched again, about three times as hard and from another seed. In rev-vdW-DF2 that found a state over 0.1 eV lower (3% of a mean formation energy) in 6 of them, by at most 0.8 eV. The larger ones among them had had about 50 to 65 starts on PET-MAD, where later ones have 112."], "first_starts_that_became_something_else_on_PET-MAD": {"[CH2]1[CH]2[CH2][CH]12*": 1}, "adsorption_energy_eV": {"reaction": "CH2CHCHCH2(g) → CH2CHCHCH2*", "rev-vdW-DF2": -2.57, "r²SCAN+rVV10": -2.79, "optB88-vdW": -2.6, "RPBE": -1.7, "range": "1.09 eV, 45% of their mean size (0.22 eV without RPBE)", "signs": "agree"}, "formation_energy_eV": {"reaction": "4 CH4(g) → CH2CHCHCH2* + 5 H2(g)", "rev-vdW-DF2": 2.2, "r²SCAN+rVV10": 2.56, "optB88-vdW": 2.1, "RPBE": 3.37, "range": "1.27 eV, 50% of their mean size (0.46 eV without RPBE)", "signs": "agree"}, "desorption": {"about": "Whole, by detailed balance with an ideal gas, assuming that every collision sticks with no barrier, on 15 sites a nm². It may react sooner. The adsorbate's atoms vibrate harmonically on a rigid slab, with imaginary modes and those under 50 cm⁻¹ raised to that, which understates the entropy of what is loosely bound.", "°C": [200, 300, 400], "rev-vdW-DF2_zero_point_change_on_adsorbing_eV": 0.03, "free_energy_of_adsorption_at_10_Pa_eV": {"rev-vdW-DF2": [-1.2, -0.91, -0.64], "r²SCAN+rVV10": [-1.42, -1.13, -0.85], "optB88-vdW": [-1.23, -0.95, -0.67], "RPBE": [-0.33, -0.04, 0.23]}, "log10_rate_constant_per_s": {"rev-vdW-DF2": [-8.7, -4.0, -0.8], "r²SCAN+rVV10": [-11.0, -6.0, -2.4], "optB88-vdW": [-9.1, -4.4, -1.1], "RPBE": [0.6, 3.6, 5.7], "range": [11.6, 9.6, 8.1], "range_without_RPBE": [2.3, 2.0, 1.6]}}, "in_rev-vdW-DF2": {"bonded": "C to 1 Al (×4)", "bonds_to_the_slab_Å": {"C1–Al(s)": [2.06], "C4–Al(s)": [2.5], "C6–Al(s)": [2.49], "C8–Al(s)": [2.06]}, "own_bonds_Å": {"C1–C4": 1.47, "C4–C6": 1.38, "C6–C8": 1.47}, "bader_charge_e": -1.46, "bader_charges_e": {"C1": -0.57, "C4": -0.18, "C6": -0.18, "C8": -0.57}, "work_function_eV": {"clean": 3.87, "with_it": 3.78}, "largest_move_of_a_slab_atom_Å": 0.29, "wavenumbers_cm-1": "108 115 118 264 278 331 431 530 555 622 683 776 886 897 968 973 1023 1052 1152 1237 1356 1403 1409 1516 2940 2944 2996 2998 3020 3034", "poses_and_their_eV_above_it_on_the_structures_mesh": [["C to 1 Al (×4)", 0.0], ["C to 1 Al (×2)", 0.29], ["C to 1 Al (×3)", 0.47]], "structure_Å": "C1 0.00 0.00 2.23; H2 0.09 1.03 2.60; H3 0.74 -0.64 2.74; C4 -1.37 -0.54 2.37; H5 -1.45 -1.61 2.56; C6 -2.55 0.17 2.37; H7 -3.46 -0.42 2.56; C8 -2.74 1.62 2.23; H9 -1.88 2.20 2.60; H10 -3.65 1.97 2.74; Al(s) 0.48 0.07 0.22; Al(s) -2.35 -0.81 0.09; Al(s) -2.91 2.09 0.22"}, "run_times": ["a search for a fragment's poses with the learned potential PET-MAD (100 atoms): 757 s on 16 vCPUs (Intel Xeon).", "relaxations with a learned potential, and not DFT (100 atoms): 27 s on one shared H100.", "rev-vdW-DF2 relaxation of a slab, 5 runs (90 to 100 atoms): 31 to 152 s each on 16 vCPUs (AMD EPYC, Intel Xeon).", "rev-vdW-DF2 single point on a slab, with a search for lower electronic states, 3 runs (90 to 100 atoms): 43 to 1,304 s each on 16 vCPUs (Intel Xeon).", "r²SCAN+rVV10 single point on a slab, with a search for lower electronic states, 2 runs (90 to 100 atoms): 135 to 282 s each on 16 vCPUs (AMD EPYC, Intel Xeon).", "optB88-vdW single point on a slab, with a search for lower electronic states, 2 runs (90 to 100 atoms): 32 to 42 s each on 16 vCPUs (AMD EPYC).", "RPBE single point on a slab, with a search for lower electronic states, 2 runs (90 to 100 atoms): 42 to 114 s each on 16 vCPUs (AMD EPYC, Intel Xeon).", "rev-vdW-DF2 force constants of an adsorbate by finite differences in the DFT code, 2 runs (100 atoms): 362 to 1,310 s each on 16 vCPUs (AMD EPYC, Intel Xeon)."]}